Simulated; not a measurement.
{"formula": "BaCu2Se2", "space_group": "Pnma", "property": "spin–orbit splittings at the band edges", "method": {"name": "r²SCAN with spin–orbit coupling", "program": "dft", "known_error": "In our tests on 11 semiconductors with no atom heavier than tellurium, r²SCAN's split-off energies were typically 5% under the measured ones (in Carrier and Wei, arXiv:cond-mat/0403409), while its gaps are usually too narrow, and its spin splittings have had only one test against measurement (Sakano et al., arXiv:1205.3005)."}, "notes": ["The bands, and so the gap, were made self-consistent with spin–orbit coupling, with no atom moved.", "The crystal has an inversion, which with time reversal keeps every level twofold, so no band's spins are split.", "The remaining notes are on the crystal's structure and ground state.", "r²SCAN puts Cu's and Ag's filled d levels too high, so such a compound's gap is typically 0.6 to 1.1 eV too narrow, and can close."], "caution": "Some of these results are doubtful; see the notes after them.", "structure": {"cell": {"a": 9.576, "b": 4.198, "c": 10.783}, "sites": [["Ba", "4c", 0.2414, 0.25, 0.1772], ["Cu", "4c", 0.0555, 0.25, 0.8885], ["Cu", "4c", 0.0783, 0.25, 0.4572], ["Se", "4c", 0.341, 0.25, 0.4608], ["Se", "4c", 0.4788, 0.25, 0.8309]], "relaxed_in": "r²SCAN", "starting_structure": "a measured one from the Crystallography Open Database"}, "values": {"r²SCAN_gap_without_the_coupling_eV": 0.99, "r²SCAN_gap_with_the_coupling_eV": 0.98, "valence_top_at": "Γ", "conduction_bottom_at": "Γ", "valence_spin_splitting_meV": 0, "valence_spin_splitting_coefficient_α_eV_Å": 0, "conduction_spin_splitting_meV": 0, "conduction_spin_splitting_coefficient_α_eV_Å": 0}, "measured": ["Measured: band gap 1.63 eV (diffuse reflectance).", "Measured: optical gap 1.8 eV (roughly, at room temperature, by optical transmission and diffuse reflectance, on a polycrystal)."], "ground_state": {"method": "r²SCAN", "program": "dft", "energy_above_hull_meV_per_atom": 1, "magnetic_order": "none"}, "notes_on_the_results": {"notes": ["Without the coupling, the valence edge at Γ has three levels within 249 meV. With it, the second pair of levels there lies 199 meV lower than the first, and the third 319 meV lower. The closest fit to one threefold level has a split-off energy of 150 meV. That doesn't count as a value, since without the coupling another level lies only 125 meV beyond them, and may be among those pairs.", "Without the coupling, the conduction edge isn't a threefold level that lies clear of the other bands, so it gets no split-off energy.", "The remaining notes are on the crystal's structure and ground state.", "An estimate puts this formula's other structure higher. It rests on a stored DFT result in the DFT code's r²SCAN+D3, shifted by a fit to the scale of the DFT code's r²SCAN. Only the shift depends on a structure that a learned potential relaxed."]}, "run_times": {"this_property": ["r²SCAN+SOC single point with band energies (20 atoms, 40 k-points, with a search for the band edges over many further k-points): 62 s on 16 vCPUs (AMD EPYC)."]}}